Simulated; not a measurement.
{"film": "hydrogenated amorphous silicon carbonitride (SiCN:H) with 39% H", "guest": "Cs", "method": "Plane-wave PAW DFT in our DFT code, at Γ, in fixed periodic cells with one added atom of the guest. Many starts were proposed by a learned potential, and r²SCAN found every structure here, with a cutoff of 330 eV, coarse grids and a held total spin. Energies are single points at those structures, with a free spin and the program's search for lower electronic states, in r²SCAN, r²SCAN+rVV10 and PBEsol at 570 eV, and in HSE06 and DD-PBE0 at 510 eV. (The cutoffs are smooth, and the program's warnings quote their upper ends, 10% higher.) Another method may prefer another site, spin or path than r²SCAN's. DD-PBE0 is PBE0 with 1/ε∞ of exact exchange, here 0.3. A full shell with a wide gap was tested for a magnetic state only in r²SCAN. There is no spin–orbit coupling, and no thermal or zero-point term. A cell's highest filled and lowest empty Kohn–Sham levels are given where they lie at the guest, shifted for its images, which can put them outside the gap.", "cells": "The film is modelled by 5 periodic cells, with no surface, which were chosen from 12 for a low energy and a wide gap. Each was built from chosen groups, with no dangling bond, by Wooten, Winer and Weaire's bond switching on our own rough springs, at a chosen 1.9 g/cm³, so its chemistry is assumed, and a deposited film has more defects. The learned potential PET-MAD-S 1.6 then relaxed each, with or without a brief anneal, and kept whichever of 50 or more local disturbances lowered it, and r²SCAN+rVV10 relaxed it to zero stress. This record uses 4 of them.", "check_against_measurements": "We found no measured energy of solution or charge level to check these against. Ten ions' bonds in silica, two silicate glasses and As₂Se₃ were a mean of 3.7% from those in X-ray absorption, and mostly too long, which missed our mark of 3%. The measured ions have compensating charges nearby, which these lack, and six are in a glass of another composition.", "known_errors": "Cells scatter by a median 0.14 eV, and in 10 trials another seed's first search moved the stablest energy by a mean of 0.15 eV (each about 6% of a typical one), and at worst by 0.65 eV. In cells four times as large, 9 energies at charge +1 moved by a mean of 0.02 eV (about 1%), 16 at +2 by 0.10 eV (2%), and 10 at higher charges by 0.25 eV (5%), and at worst by 0.53 eV. About a tenth of charged sites have a potential that is centred away from the guest, and can be further off. VASP's r²SCAN, at the same structures, differed from 21 energies of solution by a mean of 0.04 eV (1.5%). A search twice as hard found a site over 0.1 eV lower for 16 of 81 charges, and ended that much higher for 3. Real films have rarer and deeper sites, and other defects, than a few small cells do, and their density may differ.", "film_alone": {"atoms_in_a_cell": {"Si": 36, "N": 22, "C": 28, "H": 54}, "density_g_per_cm3": 1.89, "r²SCAN_permittivity_at_Γ_as_a_median_of_three_cells": {"static": 4.92, "optical": 3.31}, "gap_at_Γ_eV": {"r²SCAN": 4.04, "r²SCAN+rVV10": 3.95, "PBEsol": 3.52, "HSE06": 4.76, "DD-PBE0": 5.89}}, "definitions": "An energy of solution is that of moving one atom from its own crystal (bcc Cs, relaxed in each semilocal method on a dense mesh), or from the vacuum, to the lowest site found in a cell. Any electrons go to or from the middle of that method's gap. A real contact sets another Fermi level, and each eV higher adds the charge × 1 eV, so a negative energy needn't mean that the metal dissolves. A charge is the whole cell's, and needn't be the guest's oxidation state. Its images are corrected by Kumagai and Oba's scheme. Charges from 0 to +1 were tried. A learned potential relaxed over 100 starts in a cell, in its voids and its bonds, and at each charge r²SCAN relaxed the lowest few and some others. In cell 4 r²SCAN also started from low sites found there for Ba. The guest replaces no atom, so a slow reaction with the film could end lower. A charge has values only if r²SCAN leaves no loose electron, hole or spin in the film in at least half of the cells, though the film's own bonds may take up or give a pair of electrons. A level under 0 or over the gap lies in a band. Two of the film's atoms count as bonded up to 0.33 Å over their covalent radii's sum, unless both are Si, Ge, B or P and they share two or more N, O or C neighbours. A bond is listed as broken or made only if their distance also changes by over 0.5 Å, and a metal's contacts with metals, Si or Ge aren't listed.", "stablest_charge_at_mid-gap": {"r²SCAN": "+1", "r²SCAN+rVV10": "+1", "PBEsol": "+1", "HSE06": "+1", "DD-PBE0": "+1"}, "its_mean_energy_of_solution_eV": {"from_its_crystal": {"r²SCAN": -0.84, "r²SCAN+rVV10": -1.14, "PBEsol": -0.74}, "from_the_free_atom": {"r²SCAN": -1.51, "r²SCAN+rVV10": -1.91, "PBEsol": -1.52, "HSE06": -1.39, "DD-PBE0": -1.47}}, "references'_moments_μB": {"the_free_atom": 1.0}, "methods_agree_on": {"the_sign_from_its_crystal": true, "the_sign_from_the_free_atom": true}, "by_charge": {"+1": {"mean_from_its_crystal_eV": {"r²SCAN": -0.84, "r²SCAN+rVV10": -1.14, "PBEsol": -0.74}, "mean_from_the_free_atom_eV": {"r²SCAN": -1.51, "r²SCAN+rVV10": -1.91, "PBEsol": -1.52, "HSE06": -1.39, "DD-PBE0": -1.47}, "r²SCAN_lowest_sites": {"cell 1": {"from_its_crystal_eV": -0.75, "charge_correction_in_that_eV": 0.45, "film's_bonds_changed": "none", "neighbours_Å": "H 2.94, H 2.96, H 3.02, H 3.09, H 3.10, H 3.24, H 3.25, H 3.26", "guest's_Bader_charge_e": 0.9, "cell's_moment_μB": 0, "atoms_within_3.6_Å_of_the_guest_xyz": "H 1.23 2.65 0.36; H -2.83 -0.41 0.73; H -2.32 -0.50 -1.87; H 0.15 -1.55 2.67; H 1.31 1.38 2.45; H 3.17 -0.31 -0.60; H 2.32 -1.46 1.74; H -2.58 1.92 -0.55; N -2.04 2.63 -0.05; H -1.98 -2.62 -0.98"}, "cell 2": {"from_its_crystal_eV": -0.85, "charge_correction_in_that_eV": 0.43, "film's_bonds_changed": "none", "neighbours_Å": "H 2.80, H 2.81, H 2.88, H 2.92, H 2.95, H 3.01, H 3.06, H 3.18, N 3.30", "guest's_Bader_charge_e": 0.88, "cell's_moment_μB": 0, "atoms_within_3.6_Å_of_the_guest_xyz": "H -1.44 1.41 1.93; H -1.47 1.77 -1.61; H 0.31 -2.82 -0.51; H 2.56 -0.29 1.38; H 2.70 1.14 0.34; H -0.50 0.70 -2.89; H 2.39 0.72 -1.77; H -2.21 -1.51 1.72; H -2.83 1.38 -0.53; N 1.27 3.02 -0.46; C -2.31 2.20 -1.05; H 1.87 -0.69 -2.72; H 0.79 -2.67 1.90; C 3.14 0.61 1.18; H -3.32 -0.57 0.69; H 2.20 -2.51 0.82; H -1.44 -2.11 -2.37; C 2.14 0.37 -2.76; C -3.03 -0.79 1.72"}, "cell 3": {"from_its_crystal_eV": -0.87, "charge_correction_in_that_eV": 0.43, "film's_bonds_changed": "none", "neighbours_Å": "H 2.72, H 2.74, H 2.91, H 2.97, H 2.99, H 3.17, N 3.35, N 3.41", "guest's_Bader_charge_e": 0.88, "cell's_moment_μB": 0, "atoms_within_3.6_Å_of_the_guest_xyz": "H 0.47 2.38 -1.23; H -2.37 -1.09 -0.85; H 1.34 -0.40 2.55; H 0.44 -2.41 -1.67; H -2.20 -0.09 2.03; H 1.42 2.71 0.25; N 0.49 -0.65 3.05; H 0.29 -2.73 1.57; C 0.89 3.16 -0.58; N 1.98 -0.50 -2.65; N 3.23 -1.08 -0.12"}, "cell 4": {"from_its_crystal_eV": -0.88, "charge_correction_in_that_eV": 0.43, "film's_bonds_changed": "none", "neighbours_Å": "H 2.67, H 2.76, H 2.82, H 2.92, H 3.07, H 3.10, N 3.12, H 3.15, N 3.35, N 3.64", "guest's_Bader_charge_e": 0.87, "cell's_moment_μB": 0, "atoms_within_3.6_Å_of_the_guest_xyz": "H -1.44 -1.27 1.85; H 0.94 1.14 -2.33; H 0.88 -1.00 -2.49; H 0.12 2.17 1.95; H 0.07 -0.99 2.78; H 2.29 -0.61 1.94; H 1.16 -2.44 -1.49; H -1.04 1.09 2.71; N -1.64 1.02 -2.46; H 2.66 1.04 1.35; C -0.81 -1.63 2.66; C 0.71 -2.06 -2.41; C -0.88 2.13 2.40; N -1.92 -2.59 -0.90; C 3.08 0.05 1.56; H 3.44 -0.38 0.61; Si -0.16 1.20 -3.34"}}}}, "charges_with_no_value": {"0": "In r²SCAN an electron lies in the film, away from the guest, in most or all of the cells."}, "doubts": ["Some of these results are doubtful; see the notes after them."], "notes_on_the_results": {"doubts": ["At charge +1 in cell 4, the film ends 0.07 eV lower in r²SCAN once the guest is taken out again, and that gain isn't counted."]}, "run_times": ["the guest's starting places, by geometry alone, 4 runs: 15 to 18 s each on 4 vCPUs (AMD EPYC, Intel Xeon).", "relaxations with a learned potential, and not DFT, 16 runs (141 atoms): 6 to 92 s each on one shared H100.", "relaxations at each charge, in r²SCAN at the searches' cutoff, in our DFT code, 4 runs (141 atoms): 483 to 573 s each on 8 vCPUs (AMD EPYC, Intel Xeon).", "single points in r²SCAN, then r²SCAN+rVV10, then PBEsol, with the search for lower states, in our DFT code, 8 runs (140 to 141 atoms): 51 to 133 s each on 8 vCPUs (AMD EPYC).", "single points in HSE06, then DD-PBE0, with the search for lower states, in our DFT code, 4 runs (140 atoms): 12 to 20 s each on one H200.", "relaxations of the film with the guest taken out, in r²SCAN at the searches' cutoff, in our DFT code, 4 runs (140 atoms): 94 to 179 s each on 4 vCPUs (Intel Xeon).", "single points in r²SCAN, with the search for lower states, in our DFT code, 2 runs (140 atoms): 39 to 42 s each on 8 vCPUs (AMD EPYC).", "single points in HSE06, then DD-PBE0, with the search for lower states, in our DFT code, 3 runs (141 atoms): 135 to 309 s each on 16 vCPUs (AMD EPYC, Intel Xeon, Intel Xeon 6975P-C).", "relaxations at each charge, in r²SCAN at the searches' cutoff, in our DFT code (141 atoms): 170 s on 4 vCPUs (AMD EPYC 9755).", "single points in HSE06, then DD-PBE0, with the search for lower states, in our DFT code (141 atoms): 19 s on one H100.", "the free atom in r²SCAN, in our DFT code (1 atoms): 30 s on 8 vCPUs (AMD EPYC).", "the free atom in r²SCAN+rVV10, in our DFT code (1 atoms): 37 s on 8 vCPUs (AMD EPYC).", "the free atom in PBEsol, in our DFT code (1 atoms): 22 s on 8 vCPUs (AMD EPYC).", "the free atom in HSE06, in our DFT code (1 atoms): 32 s on 8 vCPUs (AMD EPYC).", "the free atom in DD-PBE0, in our DFT code (1 atoms): 47 s on 8 vCPUs (AMD EPYC).", "the guest's own crystal, relaxed in r²SCAN, in our DFT code (1 atoms): 26 s on 8 vCPUs (AMD EPYC).", "the guest's own crystal, relaxed in r²SCAN+rVV10, in our DFT code (1 atoms): 19 s on 8 vCPUs (AMD EPYC).", "the guest's own crystal, relaxed in PBEsol, in our DFT code (1 atoms): 12 s on 8 vCPUs (AMD EPYC)."]}